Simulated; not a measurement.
{"step": "SiH4* → SiH3* + H*", "covered_by": "CH2CHCH2*, 3 in the cell, or 2.9 a nm²", "face": "δ-Ni₂Si(100)", "about": "Part of a network of reactions for the thermal atomic layer deposition of Ni2Si on itself. The slab was cut from the crystal at rev-vdW-DF2's lattice (a = 5.016, b = 3.715, c = 7.040 Å), and is 6.9 Å thick, with its lowest 44% of atoms held and Ni outermost. In rev-vdW-DF2 it had the lowest surface energy, by only 1 to 3%, of 57 endings of 9 low-index faces that aren't polar, each in its smallest cell, at chemical potentials midway between those of the film's equilibria with its two neighbouring solids. In rev-vdW-DF2's tests of this slab with Cl, CO and an adatom, a finer k-mesh than the energies' moved an energy of adsorption by up to 0.007 eV (0.5%), a wider cell (where the site was the same) by 0.009 eV (0.7%), and more held layers by 0.07 eV (5.0%), where the percentages are of those energies' mean size. The film is taken to be this form of the crystal, though it may grow in another, or be amorphous.", "method": "Plane-wave PAW DFT in our DFT code. rev-vdW-DF2 made the structures and vibrations, from starts that learned potentials proposed, and r²SCAN+rVV10, optB88-vdW and RPBE are single points on those structures. optB88-vdW is close kin to rev-vdW-DF2, so their agreement shows little. RPBE has no dispersion, so it binds large fragments too weakly, to the slab and to each other. A star marks what is adsorbed. Energies are electronic, with no zero-point energy unless they say so. PET-MAD ran with D3 dispersion. The slab is Ni48Si24, with its lowest 32 atoms held, in a cell of 1.05 nm² by 22.5 Å, with a dipole correction. Its k-mesh is 2×2 shifted for structures and 3×3 for energies, which are extrapolated from a Gaussian smearing of 0.2 eV. Each energy had a search for lower electronic states. rev-vdW-DF2's also tested for a magnet, and the other methods have spin only where it found one. In a bond or a structure the slab's atoms are marked (s) and the layer's (l), and z is from the slab's highest atom under the layer alone. Atoms count as bonded within 1.22 times the sum of their covalent radii plus 0.1 Å, and hollows of different stacking aren't told apart. Wavenumbers are with the slab held still, so by the reduced mass the stretch of a bond to one of its atoms is too low, by up to about half where that atom is much the lighter. The layer is held still too, so the stretch of a heavy atom's bond to one of its light atoms can be several times too low. The layer's copies are spectators, and whatever the equation names is added to them. Every structure has that same count, which stay whole on the slab but are arranged anew, and its energy is taken against the layer alone, as its own search arranged it, which needn't be the lowest way. What is added can squeeze the spectators into the rest of a small cell, which can cost more than on a wide face at this coverage. Only a metal atom that is added, bare or in a complex, may bond to spectators, and not if one of its ligands is their like. Any other bond to one counts as another species, and so as another step. Whether such a layer would form, or last at a process's temperature, isn't tested here. Each reactant and product is at its lowest found, in a cell of its own with the whole layer. But SiH4* was sought by landing the free molecule, so a lower form may lie behind a barrier. A path may pass through such a form, and the values still count from the given one.", "the_layer_alone_in_rev-vdW-DF2": {"copies_by_their_bonds": {"C to 1 Ni (×3)": 3}}, "search": "The learned potential PET-MAD began 18 scans and 40 guesses with the bonds half made, tried tops in 64 further arrangements of the spectators, and refined the lowest. DFT tried 4 of its lowest paths, and a lower one may exist. Moves between sites, of the spectators too, are taken to be faster than the step.", "known_errors": ["Against 15 barriers of small molecules on Ru, Rh, Ir and NiAl, derived from measurements (three are those of functionals that match molecular beams, one of them RPBE), the mean absolute error was 0.41 eV (46% of the mean size) in rev-vdW-DF2, 0.50 (55%) in r²SCAN+rVV10, 0.35 (39%) in optB88-vdW and 0.16 (18%) in RPBE. On average rev-vdW-DF2 put the 7 from the gas 0.56 eV (77%) too low, the 5 splittings on the surface 0.29 eV (31%) too low and the 3 recombinations 0.28 eV (22%) too high. In rev-vdW-DF2, 29 differences between them of over 0.2 eV (0.87 on average) were 58% off, and 86% had the right sign. So rev-vdW-DF2 missed our pass mark (0.2 eV and 25%, with differences under 50% off and 85% right in sign). RPBE met it. Trends between faces are barely tested. No measured case had a halogen, a precursor or a large ligand, or was on Mo or a silicide.", "That check is of clean faces. Among spectators only two values were checked, water's binding among O on Ru and CO's barrier to burning among O on Rh (with 0.44 of a layer, against the measured 0.5), and the mean absolute error was 0.18 eV (20% of the mean size) in rev-vdW-DF2, 0.33 (37%) in r²SCAN+rVV10, 0.18 (21%) in optB88-vdW and 0.27 (30%) in RPBE. These are too few for a pass.", "A lower arrangement may exist. A fragment that is no step's reactant has seldom had such a start.", "Of 161 random states and tops on covered faces, a search twice as long from another seed found one lower by over 0.1 eV for 29 (18%), by 1.12 eV at most, and only a higher one for 25. It found one for 1 of the 2 that had none.", "In 14 random cases with no spin in the narrower cells, VASP's r²SCAN+rVV10 gave the saddles' heights over their two ends within 0.008 eV of this program's on average (1.0% of their mean size), and 0.04 eV at worst."], "outcome": "In DFT a rough band between a minimum of the reactants and one of the products showed no saddle above both, so the top is the highest minimum on it.", "top_above_the_reactants_eV": {"covered": {"rev-vdW-DF2": 0.04, "r²SCAN+rVV10": 0.03, "optB88-vdW": 0.04, "RPBE": 0.03, "range": "0.01 eV, of values near zero (0.01 eV without RPBE)"}, "clean": {"rev-vdW-DF2": 0.1, "r²SCAN+rVV10": 0.15, "optB88-vdW": 0.09, "RPBE": 0.02}}, "top_above_the_free_molecule_eV": {"covered": {"rev-vdW-DF2": -1.23, "r²SCAN+rVV10": -1.49, "optB88-vdW": -1.13, "RPBE": -0.42, "range": "1.07 eV, 100% of their mean size (0.36 eV without RPBE)", "signs": "agree"}, "clean": {"rev-vdW-DF2": -1.6, "r²SCAN+rVV10": -1.86, "optB88-vdW": -1.46, "RPBE": -1.08}}, "top_above_the_products_eV": {"covered": {"rev-vdW-DF2": 0.17, "r²SCAN+rVV10": 0.2, "optB88-vdW": 0.12, "RPBE": 0.06, "range": "0.14 eV, 102% of their mean size (0.08 eV without RPBE)"}, "clean": {"rev-vdW-DF2": 0.55, "r²SCAN+rVV10": 0.67, "optB88-vdW": 0.39, "RPBE": 0.4}}, "reaction_energy_eV": {"covered": {"rev-vdW-DF2": -0.13, "r²SCAN+rVV10": -0.17, "optB88-vdW": -0.08, "RPBE": -0.03, "range": "0.14 eV, 137% of their mean size (0.09 eV without RPBE)", "signs": "too near zero to tell"}, "clean": {"rev-vdW-DF2": -0.44, "r²SCAN+rVV10": -0.53, "optB88-vdW": -0.3, "RPBE": -0.38}}, "rise_of_the_top_from_the_clean_face_eV": {"rev-vdW-DF2": 0.37, "r²SCAN+rVV10": 0.37, "optB88-vdW": 0.33, "RPBE": 0.66, "range": "0.33 eV, 76% of their mean size (0.04 eV without RPBE)", "signs": "agree"}, "entrance": "PET-MAD pressed the molecule through the layer onto the slab and lifted it off in several ways, and DFT relaxed only the highest point of the lowest one or two, with the height of its centre held and springs that keep its bonds from stretching far, which can raise it. A point whose layer then moved by over 0.8 Å is passed over, so the easiest way in may be lower. It lay 4.8 Å from the slab, and at -0.17 eV against the free molecule in rev-vdW-DF2. So no clear barrier over the gas was seen, but the potential may hide one further in. The layer moved by up to 0.3 Å in that relaxation, so a point further in may lie higher.", "rates": {"about": "By transition-state theory, at kT/h over the highest in free energy of the top and the two sides, with no tunnelling, diffusion or count of equivalent paths. Where two fragments meet, a constant is per site, and is to be multiplied by both coverages. The adsorbate's atoms vibrate harmonically on a rigid slab, with imaginary modes and those under 50 cm⁻¹ raised to that, which understates the entropy of what is loosely bound. They leave out the layer's own vibrations and the entropy of its arrangements.", "°C": [200, 300, 400], "forward": "In every method its free energy only falls, so it's at the theory's ceiling of kT/h, about 1e13 per s.", "backward": {"rev-vdW-DF2_zero_point_change_to_the_top_eV": -0.02, "rev-vdW-DF2_prefactor_over_the_top_at_300_°C_per_s": "1.9e+13", "log10_rate_constant_per_s": {"rev-vdW-DF2": [11.4, 11.7, 12.0], "r²SCAN+rVV10": [10.9, 11.4, 11.7], "optB88-vdW": [11.9, 12.1, 12.3], "RPBE": [12.5, 12.6, 12.8], "range": [1.6, 1.2, 1.1], "range_without_RPBE": [1.0, 0.7, 0.6]}}, "from_the_gas": {"about": "Of an ideal gas that is trapped at every collision, and then either leaves or takes this step, on 15 sites a nm². It assumes a free way to where the path begins, which may be a ready hole in the layer, so the real chance may be orders of magnitude lower.", "collisions_per_site_and_s_at_10_Pa": [14000.0, 13000.0, 12000.0], "log10_chance_per_collision_if_the_way_in_is_free": {"rev-vdW-DF2": [0.0, 0.0, 0.0], "r²SCAN+rVV10": [0.0, 0.0, 0.0], "optB88-vdW": [0.0, 0.0, 0.0], "RPBE": [0.0, -0.1, -0.2], "range": [0.0, 0.1, 0.2], "range_without_RPBE": [0.0, 0.0, 0.0]}}}, "in_rev-vdW-DF2": {"apart": {"SiH4*": "Si to 2 Ni; H to 1 Ni (×2)", "H*": "H to 2 Ni", "SiH3*": "Si to 2 Ni; H to 1 Ni"}, "along_the_path": {"before": {"eV_against_the_top_on_the_structures_mesh": -0.02, "parting_Si1–H3_Å": 1.8, "bonded": "Si to 2 Ni; H to 1 Ni (×2)"}, "top": {"eV_against_the_top_on_the_structures_mesh": 0.0, "parting_Si1–H3_Å": 2.15, "bonded": "Si to 2 Ni; H to 1 Ni (×2)"}, "after": {"eV_against_the_top_on_the_structures_mesh": 0.0, "parting_Si1–H3_Å": 2.15, "bonded": "Si to 2 Ni; H to 1 Ni (×2)"}}, "at_the_top": {"bonds_to_the_slab_Å": {"Si1–Ni(s)": [2.25, 2.28], "H3–Ni(s)": [1.55], "H5–Ni(s)": [1.61]}, "own_bonds_Å": {"Si1–H2": 1.5, "Si1–H4": 1.5, "Si1–H5": 1.7}, "bader_charge_e": -0.12, "bader_charges_e": {"Si1": 1.97, "H2": -0.65, "H3": -0.28, "H4": -0.65, "H5": -0.5}, "work_function_eV": {"the_layer_alone": 4.24, "with_it": 4.28}, "wavenumbers_cm-1": "131 192 227 323 411 475 517 685 728 941 1119 1509 1631 2121 2125", "to_the_nearest_spectators_Å": ["Si1–H(l) 2.92", "Si1–H(l) 2.94", "H3–H(l) 3.36"], "structure_Å": "Si1 0.00 0.00 1.62; H2 1.06 -0.60 2.49; H3 1.36 1.41 0.73; H4 -0.67 1.04 2.46; H5 -1.17 -1.23 1.62; Ni(s) 0.65 0.66 -0.43; Ni(s) -1.10 -1.18 0.01; H(l) 0.47 -2.84 2.12; H(l) -2.86 0.38 2.19; H(l) 3.06 3.69 2.52"}}, "run_times": ["a search for a fragment's layers with the learned potential PET-MAD (152 atoms): 7,235 s on 16 vCPUs (AMD EPYC).", "anneals by molecular dynamics, and relaxations with a learned potential, and not DFT (96 atoms): 108 s on one shared H100.", "relaxations with a learned potential, and not DFT (96 atoms): 2 s on one shared H100.", "rev-vdW-DF2 relaxation of a slab in our DFT code, 5 runs (96 atoms): 134 to 288 s each on 16 vCPUs (AMD EPYC).", "rev-vdW-DF2 single point on a slab in our DFT code, with a search for lower electronic states, 4 runs (96 to 101 atoms): 37 to 499 s each on 16 vCPUs (AMD EPYC, Intel Xeon).", "a search for a fragment's poses with the learned potential PET-MAD (77 atoms): 276 s on 16 vCPUs (AMD EPYC).", "a search for a step's saddles with the learned potential PET-MAD, 2 runs (77 to 101 atoms): 528 to 1,170 s each on 16 vCPUs (AMD EPYC, Intel Xeon).", "a search for a fragment's poses among spectators with the learned potential PET-MAD (101 atoms): 672 s on 16 vCPUs (AMD EPYC).", "rev-vdW-DF2 search for a saddle and its ends in our DFT code, with the learned potential PET-MAD choosing the steps (101 atoms): 1,033 s on 16 vCPUs (Intel Xeon).", "r²SCAN+rVV10 single point on a slab in our DFT code, with a search for lower electronic states, 2 runs (96 to 101 atoms): 152 to 212 s each on 16 vCPUs (AMD EPYC).", "optB88-vdW single point on a slab in our DFT code, with a search for lower electronic states, 2 runs (96 to 101 atoms): 42 to 81 s each on 16 vCPUs (AMD EPYC).", "RPBE single point on a slab in our DFT code, with a search for lower electronic states, 2 runs (96 to 101 atoms): 49 to 64 s each on 16 vCPUs (AMD EPYC, Intel Xeon).", "rev-vdW-DF2 force constants of an adsorbate by finite differences in our DFT code (101 atoms): 1,013 s on 16 vCPUs (Intel Xeon)."]}